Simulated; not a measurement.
{"material": "amorphous SiO₂/largely crystalline HfO₂ with an oxide layer of 50% Tb and 50% Tm", "family": "dipole layers between amorphous silica and largely crystalline hafnia", "design": {"dopant": "Tb", "codopant": "Tm", "share": 50}, "added_cations_1e14_per_cm2": {"Tb": 3.63, "Tm": 3.63}, "method": "Learned potentials made this structure. NEP89 quenched the two films, and PET-MAD relaxed them, and then, with every mass set to 25 u, melted the middle of the stack at 5000 K, held it at 3200 K for 4.5 ps, cooled it to 1400 K in 9 ps and then to 100 K, and relaxed it. r²SCAN in our DFT code at 500 eV (PAW, Γ point, dipole correction) then relaxed it for up to 12 steps, towards 0.12 eV/Å. Atoms tagged 0 stayed where the potentials put them, and those tagged 2 moved as one body. The undoped stacks' and crystalline oxides' values were calculated beforehand in our DFT code, with the same PAW files. A threshold shift is the vacuum step of a blank, which is the same stack with a layer of HfO₂, less this stack's. The learned potential is poor for open 4f shells, so it melted Y in place of Tb, and only the DFT relaxation tells the two apart. There Tb is trivalent, with its 4f electrons held in the core, so their levels are left out of the gap. The learned potential is poor for open 4f shells, so it melted Lu in place of Tm, and only the DFT relaxation tells the two apart. There Tm is trivalent, with its 4f electrons held in the core, so their levels are left out of the gap.", "check_against_measurements": "This method missed its check: for six elements, differences between mean shifts were 0.32 V off, where 0.25 was allowed and predicting no change gives 0.44. That supports a large change's direction, and not its size. The other quantities are unchecked. No measured shift was compared for Tb. No measured shift was compared for Tm.", "limits": "There is no silicon channel, gate metal or fixed charge, and the layer was put at the interface by hand. The potentials have no explicit long-range electrostatics. PET-MAD's energies favour large dipoles more than r²SCAN's do, so it probably exaggerates differences between layers. The slab's free faces can set its gap. The melt's height is fixed by an assumed volume for each oxide, which the added thickness mostly repeats.", "note": "This is one small glass. Its step scatters from glass to glass by 0.6 to 1.2 V, depending on the layer, so only the mean of many is a prediction. A state's shares are as our DFT code divides it among the atoms, and another division would give other shares.", "caution": "Some of these results are doubtful; see the notes after them.", "zero_of_the_shifts": "The blank only adds HfO₂ to HfO₂, which should shift nothing, yet its vacuum step lies 0.26 ± 0.05 V from that of the stack with no layer, for an unknown cause. So the zero of these shifts is unsure by about that much, and those from the blank were mostly more negative than the measured ones.", "threshold_shift_of_all_cells_V": {"mean": -0.295, "standard_error": 0.077, "cells": 128, "mean_from_the_stack_with_no_layer": -0.03}, "r2SCAN": {"vacuum_step_hafnia_less_silica_eV": -1.584, "slab_gap_eV": 3.982, "highest_filled_state_shares": {"O": 0.93, "Si": 0.0, "Hf": 0.02, "Tm": 0.01, "Tb": 0.03}, "lowest_empty_state_shares": {"O": 0.46, "Si": 0.0, "Hf": 0.52, "Tm": 0.01, "Tb": 0.01}, "threshold_shift_V": 0.169, "largest_force_left_eV_per_angstrom": 0.066, "dopants": {"Tb": {"effective_coordination_number": 4.89, "oxygen_bond_angstrom": 2.271, "share_of_its_oxygens_on_Si": 0.44, "share_of_its_oxygens_on_Hf": 0.67}, "Tm": {"effective_coordination_number": 5.39, "oxygen_bond_angstrom": 2.213, "share_of_its_oxygens_on_Si": 0.33, "share_of_its_oxygens_on_Hf": 0.67}}, "Si_O_Si_bridges": 39, "oxygens_on_one_Si": 18, "O_O_bonds": 0}, "structure_from_the_learned_potentials": {"cell_angstrom": [10.5, 10.5, 29.0], "elements": "O O O O O Si Si O Si Si Si O Si Si O O O Si O Si Si O O Si Si Si O O O O O Si O O O O O O O O Si O O O Si O O O O O O O O Si O O O Si Si O Si Si Si O Si O Si O O O O O Hf O O O Hf O Hf O O O O O O O Hf O O O Hf Hf O O O O Hf O O O O O O Hf Hf O Hf O Hf O O Hf O O Hf Hf O O Hf O Hf O Hf O Hf O Hf O O Hf O Hf O O Hf O O O O O O O Hf Hf Tm Tm O O O O O Tb Tb O Tm O O O O O Tb O Tm Tb", "tags": "10101100000011110010110100110001001100111010000101011100101101001011011021122222121211221221222121211111111222211122211221121112221212122121121111111111111111111111", "positions_angstrom": [[9.285, 7.42, 10.316], [6.463, 9.793, 5.218], [5.133, 5.885, 12.817], [7.145, 3.904, 5.599], [0.488, 3.997, 14.237], [9.23, 0.83, 8.916], [5.062, 9.721, 6.056], [4.737, 3.018, 6.142], [2.286, 0.317, 6.136], [1.471, 7.931, 7.405], [6.609, 5.971, 8.491], [3.157, 4.156, 7.872], [2.028, 5.887, 11.666], [8.484, 6.047, 10.726], [1.066, 8.132, 8.981], [2.901, 7.151, 12.241], [5.326, 6.929, 8.117], [5.747, 4.28, 6.334], [0.533, 6.344, 12.011], [3.699, 2.698, 7.332], [10.43, 8.567, 10.072], [4.89, 3.015, 11.064], [3.79, 0.089, 5.5], [2.041, 3.78, 13.847], [8.681, 3.822, 6.167], [6.807, 9.943, 8.485], [9.701, 9.988, 9.67], [5.094, 8.5, 12.182], [4.597, 8.189, 5.946], [6.177, 4.528, 7.885], [0.676, 4.201, 8.511], [3.932, 2.178, 10.093], [8.748, 3.639, 7.787], [8.982, 10.395, 5.279], [2.373, 4.502, 12.434], [6.989, 6.041, 10.052], [1.889, 9.407, 6.847], [8.011, 6.479, 7.771], [9.769, 2.172, 9.712], [7.614, 0.842, 8.811], [2.153, 4.271, 9.142], [4.516, 2.015, 8.551], [3.044, 4.379, 14.973], [9.978, 0.842, 7.495], [9.97, 1.032, 5.879], [5.452, 10.163, 7.595], [8.366, 7.775, 5.456], [2.411, 2.89, 9.973], [2.732, 6.909, 7.152], [0.759, 9.082, 11.361], [0.962, 0.732, 5.272], [3.117, 0.698, 16.159], [3.487, 0.874, 10.972], [4.367, 7.288, 12.969], [9.45, 2.54, 5.52], [2.49, 1.681, 7.009], [7.643, 8.829, 12.349], [7.912, 9.303, 5.797], [6.306, 9.435, 11.603], [6.489, 9.285, 9.95], [9.066, 6.73, 6.511], [7.896, 8.385, 13.884], [4.341, 6.862, 6.807], [4.889, 5.607, 5.902], [3.125, 0.599, 17.76], [9.337, 5.275, 5.829], [9.737, 3.693, 9.055], [6.134, 0.424, 12.135], [0.046, 7.358, 6.841], [2.328, 5.569, 10.09], [9.259, 4.727, 10.176], [7.828, 9.237, 7.431], [9.685, 9.339, 22.242], [1.353, 7.54, 19.045], [9.505, 4.211, 18.083], [0.298, 0.589, 21.962], [7.016, 7.588, 23.333], [5.865, 2.339, 23.772], [4.426, 2.337, 22.252], [3.057, 9.33, 23.715], [0.25, 1.796, 15.878], [0.613, 5.839, 23.778], [7.413, 9.407, 15.086], [5.866, 5.842, 23.772], [2.401, 9.713, 18.318], [4.52, 2.292, 20.193], [7.017, 4.089, 23.338], [3.056, 5.833, 23.726], [5.704, 5.552, 16.155], [0.298, 4.087, 21.966], [9.682, 2.339, 22.245], [0.259, 5.795, 18.588], [3.02, 0.587, 21.767], [5.546, 4.087, 21.956], [3.057, 2.329, 23.731], [4.444, 9.34, 20.133], [9.684, 5.839, 22.241], [7.189, 1.871, 19.375], [0.613, 2.336, 23.782], [7.959, 2.266, 16.168], [4.751, 0.576, 17.979], [10.446, 0.22, 13.662], [9.687, 9.268, 20.07], [1.576, 0.656, 14.933], [3.01, 3.45, 19.392], [4.09, 4.093, 17.865], [0.406, 9.117, 17.914], [5.547, 7.585, 21.947], [4.428, 5.835, 22.252], [3.023, 7.575, 21.766], [8.304, 2.342, 23.71], [8.178, 7.817, 19.518], [9.601, 2.342, 20.129], [4.283, 6.081, 19.985], [1.765, 7.584, 23.351], [1.764, 4.084, 23.358], [8.273, 4.089, 21.753], [1.393, 6.774, 14.599], [2.729, 6.124, 15.821], [8.273, 0.593, 21.753], [7.014, 0.589, 23.336], [1.519, 4.714, 19.565], [5.61, 0.587, 19.717], [8.304, 9.339, 23.703], [5.317, 5.679, 18.268], [7.175, 9.704, 19.538], [8.282, 3.826, 19.595], [3.021, 4.077, 21.774], [0.614, 9.336, 23.779], [4.43, 9.335, 22.244], [6.948, 7.125, 14.334], [1.766, 0.585, 23.354], [4.111, 7.531, 14.607], [0.301, 7.589, 21.957], [3.267, 7.848, 19.468], [5.866, 9.339, 23.765], [8.305, 5.843, 23.705], [2.356, 1.834, 18.486], [8.275, 7.587, 21.75], [3.874, 7.167, 17.517], [6.742, 4.298, 18.418], [5.544, 0.589, 21.95], [8.759, 0.577, 19.59], [6.722, 5.143, 13.738], [0.971, 8.492, 13.408], [6.142, 3.353, 16.378], [1.128, 5.504, 16.847], [5.911, 3.335, 14.22], [6.636, 7.286, 18.297], [0.702, 9.474, 15.986], [9.497, 0.081, 17.801], [4.786, 1.862, 12.81], [5.829, 7.821, 16.058], [8.211, 5.693, 12.31], [9.956, 5.827, 13.772], [9.436, 7.94, 14.016], [8.384, 4.841, 14.923], [2.433, 10.072, 13.392], [9.081, 5.862, 20.029], [9.502, 7.598, 17.993], [9.04, 0.419, 15.579], [2.376, 2.19, 13.576], [9.712, 3.58, 16.076], [1.469, 0.648, 11.777]]}, "structure_after_r2SCAN": {"cell_angstrom": [10.5, 10.5, 29.0], "elements": "O O O O O Si Si O Si Si Si O Si Si O O O Si O Si Si O O Si Si Si O O O O O Si O O O O O O O O Si O O O Si O O O O O O O O Si O O O Si Si O Si Si Si O Si O Si O O O O O Hf O O O Hf O Hf O O O O O O O Hf O O O Hf Hf O O O O Hf O O O O O O Hf Hf O Hf O Hf O O Hf O O Hf Hf O O Hf O Hf O Hf O Hf O Hf O O Hf O Hf O O Hf O O O O O O O Hf Hf Tm Tm O O O O O Tb Tb O Tm O O O O O Tb O Tm Tb", "tags": "10101100000011110010110100110001001100111010000101011100101101001011011021122222121211221221222121211111111222211122211221121112221212122121121111111111111111111111", "positions_angstrom": [[9.374, 7.384, 10.3], [6.463, 9.793, 5.218], [5.442, 5.839, 12.753], [7.145, 3.904, 5.599], [0.82, 3.974, 14.011], [9.241, 0.812, 8.923], [5.062, 9.721, 6.056], [4.737, 3.018, 6.142], [2.286, 0.317, 6.136], [1.471, 7.931, 7.405], [6.609, 5.971, 8.491], [3.157, 4.156, 7.872], [2.264, 5.914, 11.562], [8.537, 6.037, 10.716], [1.104, 8.131, 8.973], [3.208, 7.138, 12.123], [5.326, 6.929, 8.117], [5.747, 4.28, 6.334], [0.799, 6.39, 11.983], [3.699, 2.698, 7.332], [10.483, 8.56, 10.071], [4.998, 3.058, 11.001], [3.79, 0.089, 5.5], [2.377, 3.764, 13.642], [8.681, 3.822, 6.167], [6.807, 9.943, 8.485], [9.734, 9.972, 9.667], [5.39, 8.491, 12.189], [4.597, 8.189, 5.946], [6.177, 4.528, 7.885], [0.676, 4.201, 8.511], [4.003, 2.211, 10.086], [8.748, 3.639, 7.787], [8.982, 10.395, 5.279], [2.677, 4.518, 12.255], [7.034, 6.043, 10.051], [1.889, 9.407, 6.847], [8.011, 6.479, 7.771], [9.798, 2.155, 9.701], [7.623, 0.835, 8.824], [2.16, 4.258, 9.13], [4.516, 2.015, 8.551], [3.431, 4.333, 14.738], [9.978, 0.842, 7.495], [9.97, 1.032, 5.879], [5.452, 10.163, 7.595], [8.366, 7.775, 5.456], [2.449, 2.892, 9.995], [2.732, 6.909, 7.152], [0.858, 9.086, 11.318], [0.962, 0.732, 5.272], [3.796, 0.498, 15.864], [3.666, 0.866, 10.91], [4.672, 7.235, 12.877], [9.45, 2.54, 5.52], [2.49, 1.681, 7.009], [7.932, 8.835, 12.242], [7.912, 9.303, 5.797], [6.555, 9.421, 11.548], [6.58, 9.211, 9.911], [9.066, 6.73, 6.511], [8.207, 8.415, 13.777], [4.341, 6.862, 6.807], [4.889, 5.607, 5.902], [3.814, 0.313, 17.462], [9.337, 5.275, 5.829], [9.741, 3.673, 9.048], [6.429, 0.426, 12.019], [0.046, 7.358, 6.841], [2.423, 5.608, 9.974], [9.273, 4.695, 10.178], [7.828, 9.237, 7.431], [10.4, 9.034, 21.968], [2.0, 7.289, 18.789], [10.223, 3.882, 17.949], [1.013, 0.284, 21.689], [7.732, 7.283, 23.06], [6.58, 2.034, 23.499], [5.141, 2.032, 21.979], [3.772, 9.025, 23.441], [0.858, 1.665, 15.778], [1.328, 5.534, 23.505], [7.732, 9.466, 14.953], [6.581, 5.537, 23.499], [3.045, 9.455, 18.006], [5.247, 1.978, 19.92], [7.733, 3.784, 23.065], [3.771, 5.528, 23.453], [6.203, 5.434, 15.853], [1.014, 3.782, 21.692], [10.398, 2.034, 21.971], [0.922, 5.514, 18.408], [3.735, 0.282, 21.494], [6.261, 3.782, 21.683], [3.772, 2.024, 23.458], [5.113, 9.035, 19.861], [10.399, 5.534, 21.968], [7.859, 1.6, 19.071], [1.329, 2.031, 23.508], [8.58, 2.04, 15.986], [5.442, 0.136, 17.671], [10.893, 0.254, 13.542], [10.368, 8.981, 19.802], [2.149, 0.586, 14.756], [3.782, 3.19, 19.118], [4.905, 3.752, 17.608], [1.054, 8.852, 17.634], [6.262, 7.28, 21.673], [5.144, 5.53, 21.978], [3.738, 7.27, 21.493], [9.02, 2.038, 23.437], [8.846, 7.538, 19.231], [10.28, 2.043, 19.884], [4.997, 5.785, 19.706], [2.481, 7.279, 23.078], [2.479, 3.779, 23.084], [8.988, 3.784, 21.48], [1.71, 6.69, 14.506], [3.133, 6.045, 15.611], [8.988, 0.288, 21.48], [7.729, 0.284, 23.062], [2.33, 4.511, 19.256], [6.287, 0.266, 19.43], [9.02, 9.034, 23.429], [5.989, 5.485, 17.927], [7.858, 9.428, 19.309], [8.921, 3.523, 19.349], [3.736, 3.772, 21.5], [1.33, 9.032, 23.506], [5.145, 9.03, 21.971], [7.303, 7.158, 14.283], [2.481, 0.28, 23.08], [4.429, 7.477, 14.516], [1.016, 7.284, 21.684], [3.904, 7.534, 19.263], [6.581, 9.034, 23.492], [9.02, 5.538, 23.432], [3.132, 1.571, 18.224], [8.991, 7.282, 21.477], [4.433, 6.923, 17.311], [7.483, 4.178, 18.126], [6.259, 0.284, 21.677], [9.436, 0.303, 19.339], [6.961, 5.13, 13.832], [1.363, 8.444, 13.31], [6.806, 3.104, 16.181], [1.58, 5.242, 16.601], [6.305, 3.216, 14.107], [7.25, 7.121, 18.014], [1.327, 9.314, 15.71], [10.162, -0.193, 17.561], [5.072, 1.852, 12.727], [6.185, 7.938, 15.96], [8.409, 5.743, 12.321], [10.193, 5.833, 13.724], [9.762, 8.02, 13.954], [8.725, 4.673, 14.875], [2.802, 10.03, 13.155], [9.757, 5.597, 19.788], [10.155, 7.33, 17.722], [9.622, 0.213, 15.384], [2.721, 2.176, 13.41], [10.272, 3.428, 15.887], [1.615, 0.663, 11.642]]}, "notes_on_the_results": {"known_limit": "Where our DFT code holds a lanthanide's 4f shell in the core, it uses pslibrary's PAW files with an added f projector. That projector was set by agreement with VASP, so a repeat in VASP isn't wholly independent. "}, "run_times": ["melt and quench of 2 cells with the learned potential PET-MAD, 64 runs (164 atoms): 1,967 to 5,433 s each on 4 vCPUs (AMD EPYC, Intel Xeon).", "r²SCAN relaxation in our DFT code, 128 runs (164 atoms): 155 to 978 s each on 16 vCPUs (AMD EPYC, Intel Xeon).", "HSE06 single point in our DFT code, 4 runs (164 atoms): 608 to 1,750 s each on 16 vCPUs (AMD EPYC, Intel Xeon)."]}